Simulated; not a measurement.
{"formula": "Tl3Mg2SnCl9", "space_group": "P-3m1", "property": "refractive index and optical absorption", "method": {"name": "r²SCAN with spin–orbit coupling, by independent particles, with the shift that would give HSE06's gap without the coupling, and without excitons, local fields or phonons", "program": "dft", "known_error": "In our tests it missed 15 measured gaps of compounds of Tl, Pb or Bi by 0.4 eV on average, mostly too low, and eight refractive indices were 4% too high."}, "notes": ["Each transition is smeared by 0.1 eV, which limits how well an onset is placed.", "In our tests on five halides of Tl or Pb, HSE06's gap with the coupling was 0.4 to 1.0 eV narrower than the measured one.", "The remaining notes are on the crystal's structure and ground state.", "Without spin–orbit coupling, the gap in r²SCAN+rVV10 of a halide of Tl or Pb is typically about 10% too narrow.", "With spin–orbit coupling a gap in r²SCAN+rVV10 is usually too narrow, so it needn't be nearer the real one than the gap without."], "structure": {"cell": {"a": 7.138, "c": 9.164}, "sites": [["Tl", "1a", 0, 0, 0], ["Tl", "2d", "1/3", "2/3", 0.2919], ["Mg", "2d", "1/3", "2/3", 0.8432], ["Sn", "1b", 0, 0, 0.5], ["Cl", "3e", 0.5, 0, 0], ["Cl", "6i", 0.171, 0.829, 0.6923]], "relaxed_in": "r²SCAN+rVV10", "starting_structure": "a calculated one from the Alexandria database"}, "values": {"refractive_index_at_long_wavelengths": 1.97, "electronic_permittivity": 3.87, "refractive_index_at_589_nm": 2.03, "refractive_index_at_589_nm_by_polarisation": {"across c": 2.03, "along c": 2.04}, "birefringence_at_long_wavelengths": 0.015, "birefringence_at_589_nm": 0.015, "abbe_number": 21, "onset_of_direct_absorption_at_1_per_μm_eV": 3.76, "onset_above_band_gap_eV": 0.23, "onset_of_direct_absorption_at_10_per_μm_eV": 4.51, "direct_absorption_at_589_nm_per_μm": 0, "efficiency_of_an_ideal_solar_cell_0.5_μm_thick_by_direct_absorption_percent": 0.4}, "ground_state": {"method": "r²SCAN+rVV10", "program": "dft", "energy_above_hull_meV_per_atom": 54, "magnetic_order": "none"}, "notes_on_the_results": {"notes": ["Every transition is moved up by 0.55 eV, which without the coupling would make the least direct gap 3.95 eV, as in HSE06. The coupling narrows r²SCAN's least direct gap by 0.36 eV, to 3.04 eV, which the shift makes 3.59 eV. It narrows r²SCAN's band gap by 0.36 eV, and the same change turns the 3.89 eV in HSE06 into 3.53 eV.", "The polarisations' onsets lie close together: their spread, from where one reaches 1 per μm to where all do, is 0.07 eV.", "Up to 11 eV, the mean ε₂, smoothed by 0.1 eV, has peaks of 1.9 at 4.6 eV, 6.3 at 5.8 eV, 6.3 at 7.5 eV and 4.5 at 10.6 eV.", "Without the coupling, by the same functional and shift, absorption would reach 1 per μm at 4.11 eV, which is 0.22 eV above its band gap of 3.89 eV; the index at 589 nm would be 2.01; the Abbe number would be 22.8; a film's efficiency would be 0.0%."]}, "run_times": {"this_property": ["r²SCAN single point, 2 runs (15 atoms): 10 s (36 k-points) and 21 s (108 k-points) on 4 vCPUs (Intel Xeon).", "r²SCAN single point with band energies, 2 runs (15 atoms, 36 k-points): 14 s (bands at 8 k-points) and 27 s (bands at 26 k-points) on 4 vCPUs (Intel Xeon).", "HSE06 single point with band energies (15 atoms, 18 k-points, bands at 3 k-points): 33 s on 16 vCPUs (Intel Xeon).", "r²SCAN+SOC single point with band energies (15 atoms, 36 k-points, with a search for the band edges over many further k-points): 13 s on 16 vCPUs (Intel Xeon).", "r²SCAN+SOC single point with independent-particle optics (15 atoms, 36 k-points, 2,304-point k-mesh for the optics, 282 bands): 8.1 min on 16 vCPUs (Intel Xeon).", "r²SCAN single point with independent-particle optics (15 atoms, 36 k-points, 2,304-point k-mesh for the optics, 141 bands): 74 s on 16 vCPUs (Intel Xeon).", "r²SCAN single point with independent-particle optics (15 atoms, 48 k-points, 141 bands, k·p interpolation between the k-points): 76 s on 4 vCPUs (Intel Xeon).", "Together these used 2.9 vCPU-hours."]}}